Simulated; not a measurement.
{"formula": "C18H13Cl2NO2", "space_group": "P-1", "property": "orbital make-up of the electronic states", "method": {"name": "r²SCAN+rVV10, with Löwdin's projections of the states", "program": "our DFT code", "known_error": "In our tests on 61 crystals, our DFT code and VASP agreed within 0.05 eV on a centre and 1 point on a share nine times in ten, but another choice of orbitals often changes a share by 10 to 60% of itself, and typically moves a centre by 0.1 eV, or by 0.3 for an early metal's d and 0.7 for a metal's p."}, "notes": ["Our DFT code projects the states on free atoms' orbitals, made orthogonal by Löwdin's method, and our own script averages over energy, so counts and shares are approximate.", "A shell's centre is the mean energy of the middle 80% of its filled states, over all its element's atoms, and its marks are the means around their 10% and 90% points. Its count includes its share of the bonds, so a formally empty shell has one too.", "What a shell has below the lowest energy that is counted, as in the 2s bands of N, O and F, is left out, so its count can be short.", "Energies are from the valence-band top, and states are counted down to −12 eV. A shell may have gaps between its marks, so its centre is a mean and needn't be a level. Weight in a distant band can pull a mark far out, and the centre too.", "The shares of the highest filled and the lowest empty state are means over any states that are degenerate with them. Those within 0.3 eV can differ, since a flatter band nearby can outweigh that state.", "The rest of the states lies in shells that aren't named, such as most elements' outer s, or in no orbital, as between the atoms.", "The remaining notes are on the crystal's structure and ground state.", "In a crystal of molecules, the gap in r²SCAN+rVV10 was typically 35 to 45% narrower than by G₀W₀ in our tests."], "values": {"filled_shells": {"C 2p": {"electrons_per_atom": 2.7, "centre_eV": -4.74, "lower_mark_eV": -9.4, "upper_mark_eV": -0.9}, "H 1s": {"electrons_per_atom": 0.7, "centre_eV": -5.3, "lower_mark_eV": -9.8, "upper_mark_eV": -2.6}, "O 2p": {"electrons_per_atom": 4.5, "centre_eV": -3.99, "lower_mark_eV": -8.2, "upper_mark_eV": -1.2}, "N 2p": {"electrons_per_atom": 3.5, "centre_eV": -3.51, "lower_mark_eV": -9.2, "upper_mark_eV": -0.8}, "Cl 3p": {"electrons_per_atom": 5.1, "centre_eV": -2.98, "lower_mark_eV": -6.3, "upper_mark_eV": -1.3}}, "shares_within_0.3_eV_of_the_valence_band_top_percent": {"C 2p": 75, "Cl 3p": 14, "N 2p": 8, "O 2p": 1, "the rest": 1}, "shares_within_0.3_eV_of_the_conduction_band_bottom_percent": {"C 2p": 79, "N 2p": 13, "O 2p": 2, "Cl 3p": 2, "the rest": 4}, "shares_of_the_highest_filled_state_percent": {"C 2p": 75, "Cl 3p": 17, "N 2p": 6, "O 2p": 1, "the rest": 1}, "shares_of_the_lowest_empty_state_percent": {"C 2p": 77, "N 2p": 13, "O 2p": 3, "Cl 3p": 2, "the rest": 4}}, "structure": {"cell": {"a": 7.898, "b": 10.021, "c": 10.55, "alpha": 109.58, "beta": 102.65, "gamma": 96.1}, "sites": [["C", "2i", 0.0143, 0.2827, 0.4014], ["C", "2i", 0.0523, 0.8782, 0.662], ["C", "2i", 0.1827, 0.4428, 0.3304], ["C", "2i", 0.1899, 0.5962, 0.1823], ["C", "2i", 0.2096, 0.0921, 0.027], ["C", "2i", 0.214, 0.467, 0.2044], ["C", "2i", 0.2397, 0.9671, 0.0499], ["C", "2i", 0.2526, 0.52, 0.9719], ["C", "2i", 0.2627, 0.3604, 0.1037], ["C", "2i", 0.2736, 0.5502, 0.8545], ["C", "2i", 0.2816, 0.3853, 0.9816], ["C", "2i", 0.2989, 0.2273, 0.1259], ["C", "2i", 0.3165, 0.4499, 0.7476], ["C", "2i", 0.3287, 0.2841, 0.8715], ["C", "2i", 0.3409, 0.3163, 0.7568], ["C", "2i", 0.3611, 0.9756, 0.171], ["C", "2i", 0.4199, 0.2353, 0.2482], ["C", "2i", 0.4516, 0.1098, 0.2698], ["H", "2i", 0.0476, 0.0666, 0.2975], ["H", "2i", 0.0839, 0.6583, 0.5599], ["H", "2i", 0.0807, 0.9166, 0.5819], ["H", "2i", 0.1351, 0.3123, 0.4857], ["H", "2i", 0.1116, 0.0859, 0.9345], ["H", "2i", 0.1742, 0.9069, 0.7459], ["H", "2i", 0.1654, 0.8627, 0.9749], ["H", "2i", 0.2545, 0.6544, 0.8507], ["H", "2i", 0.3303, 0.4719, 0.6563], ["H", "2i", 0.3542, 0.1821, 0.8771], ["H", "2i", 0.3811, 0.8774, 0.1885], ["H", "2i", 0.4891, 0.3391, 0.3273], ["H", "2i", 0.4538, 0.8825, 0.6352], ["O", "2i", 0.0531, 0.3289, 0.2921], ["O", "2i", 0.2645, 0.5166, 0.4498], ["N", "2i", 0.2066, 0.6229, 0.0732], ["Cl", "2i", 0.1266, 0.7311, 0.3068], ["Cl", "2i", 0.3859, 0.1889, 0.6159]], "relaxed_in": "r²SCAN+rVV10", "starting_structure": "a measured one from the Crystallography Open Database"}, "ground_state": {"method": "r²SCAN+rVV10", "program": "our DFT code", "energy_above_hull_meV_per_atom": 253, "magnetic_order": "none"}, "notes_on_the_results": {"notes": ["The remaining notes are on the crystal's structure and ground state.", "Its volume ends 8% smaller than in the measured structure from which it began. The calculation leaves out thermal and zero-point expansion."]}, "run_times": {"this_property": ["Our DFT code, r²SCAN+rVV10 single point with density of states (72 atoms, 36 k-points, 288-point k-mesh for the density of states): 9.1 min on 16 vCPUs (Intel Xeon)."]}}